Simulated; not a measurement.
{"formula": "La2Pt3CuGe4", "space_group": "P-4m2", "property": "electric field gradients and quadrupole couplings", "method": {"name": "r²SCAN", "program": "dft", "known_error": "These runs use's own PAW data, which differ from the ground state's."}, "notes": ["The gradients are for atoms at rest. Vzz is the tensor's principal value of largest size. A coupling is the size of eQVzz/h, for the isotope's tabulated quadrupole moment Q (Stone, IAEA, INDC(NDS)-0833, 2021). A site's number counts its element's sites in the structure's order.", "Spin–orbit coupling is left out, which can move the gradients at and beside Pt. In our tests it moved some heavy elements' by next to nothing, and Bi's in Bi₂Se₃ by over half."], "caution": "Some of these results are doubtful; see the notes after them.", "values": {"sites": {"La": {"Vzz_1e21_V_per_m2": 4.04, "asymmetry": 0.64, "isotope": "139La", "quadrupole_coupling_size_MHz": 20.1, "highest_NQR_line_MHz": 4.13}, "Pt1": {"Vzz_1e21_V_per_m2": -2.18, "asymmetry": 0.0, "Vzz_axis": "along c"}, "Pt2": {"Vzz_1e21_V_per_m2": 2.29, "asymmetry": 0.26, "Vzz_axis": "at right angles to c"}, "Cu": {"Vzz_1e21_V_per_m2": -0.31, "asymmetry": 0.0, "isotope": "63Cu", "quadrupole_coupling_size_MHz": 1.63, "highest_NQR_line_MHz": 0.814}, "Ge1": {"Vzz_1e21_V_per_m2": -7.44, "asymmetry": 0.0, "isotope": "73Ge", "quadrupole_coupling_size_MHz": 35.3, "highest_NQR_line_MHz": 5.88}, "Ge2": {"Vzz_1e21_V_per_m2": -6.97, "asymmetry": 0.0, "isotope": "73Ge", "quadrupole_coupling_size_MHz": 33.0, "highest_NQR_line_MHz": 5.51}, "Ge3": {"Vzz_1e21_V_per_m2": 1.44, "asymmetry": 0.72, "isotope": "73Ge", "quadrupole_coupling_size_MHz": 6.82, "highest_NQR_line_MHz": 1.09}}}, "structure": {"cell": {"a": 4.377, "c": 10.036}, "sites": [["La", "2g", 0, 0.5, 0.2489], ["Pt", "1a", 0, 0, 0], ["Pt", "2g", 0, 0.5, 0.6226], ["Cu", "1b", 0.5, 0.5, 0], ["Ge", "1c", 0.5, 0.5, 0.5], ["Ge", "1d", 0, 0, 0.5], ["Ge", "2g", 0, 0.5, 0.8726]], "relaxed_in": "r²SCAN", "starting_structure": "a calculated one from the Alexandria database"}, "ground_state": {"method": "r²SCAN", "program": "dft", "energy_above_hull_meV_per_atom": 0, "magnetic_order": "none"}, "notes_on_the_results": {"notes": ["At Pt2, a coarser mesh of k-points changes the gradient by 11%.", "By Löwdin's projections in the DFT code, Pt1's d orbitals hold 9.00 electrons, and dxy + dx²−y² − (dxz + dyz)/2 − dz² is +0.01, with z along the axis of Vzz; Pt2's d orbitals hold 8.92 electrons, and dxy + dx²−y² − (dxz + dyz)/2 − dz² is +0.04, with z along the axis of Vzz. These counts move charge from anions to cations, so they compare only between sites with like neighbours, and to about 0.03 electron. A positive imbalance makes Vzz more positive, but uneven p orbitals, which aren't counted, often outweigh it.", "The gradient at Pt1 and Pt2 is what is left of large parts that cancel.", "At La, Cu, Ge1, Ge2 and Ge3, a coarser mesh of k-points may change the gradient by up to a quarter, or by 0.04 × 10²¹ V/m² where it is small.", "We haven't compared a gradient at Pt1 and Pt2 with measurement, so the known error doesn't cover it."]}, "run_times": {"this_property": ["r²SCAN single point with electric field gradients (10 atoms, 2,028 k-points): 2.2 min on 4 vCPUs (Intel Xeon).", "r²SCAN single point with electric field gradients on a coarser k-mesh as a check (10 atoms, 968 k-points): 2.5 min on 4 vCPUs (Intel Xeon).", "r²SCAN single point (10 atoms, 486 k-points): 50 s on 4 vCPUs (AMD EPYC).", "Together these used 22 vCPU-minutes."]}}